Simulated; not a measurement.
{"formula": "ZrO2", "space_group": "C2/m", "property": "Bader charges", "method": {"name": "r²SCAN, with Bader's analysis of the density", "program": "our DFT code", "known_error": "In our tests on over 100 crystals, our DFT code's and VASP's mean charges of an element differed by 0.01 e in the median, and by about 0.3 e at most, in perchlorates, where our DFT code's match a calculation with all the electrons."}, "notes": ["Sites are numbered by element in the order of the structure's list, and are given only where an element's atoms differ by 0.05 e or more.", "A Bader charge is not an oxidation state: in a salt it's usually smaller, and in an alloy it also counts how the atoms share the space.", "Our own script averages the atoms' charges, and gives any maximum of the density on a bond between two like atoms of a non-metal or metalloid to those atoms.", "The remaining notes are on the crystal's structure and ground state.", "The gap in r²SCAN is typically 20 to 30% too narrow, by our tests."], "structure": {"cell": {"a": 6.146, "b": 8.927, "c": 5.739, "beta": 121.58}, "sites": [["Zr", "2a", 0, 0, 0], ["Zr", "4h", 0, 0.1827, 0.5], ["O", "4i", 0.1734, 0, 0.7692], ["O", "8j", 0.2039, 0.1705, 0.2866]], "relaxed_in": "r²SCAN", "starting_structure": "a calculated one from the Alexandria database"}, "values": {"mean_charges_e": {"Zr": 2.67, "O": -1.34}, "charges_of_unlike_sites_e": {"Zr1": 2.71, "Zr2": 2.65}, "mean_basin_volumes_Å3": {"Zr": 10.5, "O": 17.1}}, "ground_state": {"method": "r²SCAN", "program": "our DFT code", "energy_above_hull_meV_per_atom": 128, "magnetic_order": "none"}, "notes_on_the_results": {"notes": ["The remaining notes are on the crystal's structure and ground state.", "The crystal lies 128 meV per atom above another structure of this formula, a measured one (COD 2300296) in space group P2_1/c."]}, "run_times": {"this_property": ["Our DFT code, r²SCAN single point with Bader charges (9 atoms, 288 k-points): 16 s on 4 vCPUs (Intel Xeon)."]}}